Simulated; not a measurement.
{"formula": "SrGeN", "space_group": "P4/nmm", "property": "electric field gradients and quadrupole couplings", "method": {"name": "r²SCAN", "program": "dft", "known_error": "In our tests on 74 crystals, 83 quadrupole couplings of various elements lay typically 10% from the measured ones, and within 25% four times in five, though small ones can be far off."}, "notes": ["The gradients are for atoms at rest. Vzz is the tensor's principal value of largest size. A coupling is the size of eQVzz/h, for the isotope's tabulated quadrupole moment Q (Stone, IAEA, INDC(NDS)-0833, 2021)."], "caution": "Some of these results are doubtful; see the notes after them.", "structure": {"origin_choice": 2, "cell": {"a": 3.874, "c": 7.436}, "sites": [["Sr", "2c", 0.25, 0.25, 0.1643], ["Ge", "2c", 0.25, 0.25, 0.5737], ["N", "2c", 0.25, 0.25, 0.8185]], "relaxed_in": "r²SCAN", "starting_structure": "a calculated one, made by putting other elements into a structure from the Materials Project or the Crystallography Open Database and relaxing it with the learned potential PET-OMat"}, "values": {"sites": {"Sr": {"Vzz_1e21_V_per_m2": 2.56, "asymmetry": 0.0, "isotope": "87Sr", "quadrupole_coupling_size_MHz": 18.9, "highest_NQR_line_MHz": 3.14}, "Ge": {"Vzz_1e21_V_per_m2": -19.4, "asymmetry": 0.0, "isotope": "73Ge", "quadrupole_coupling_size_MHz": 92.0, "highest_NQR_line_MHz": 15.3}, "N": {"Vzz_1e21_V_per_m2": 3.39, "asymmetry": 0.0, "Vzz_axis": "along c (towards a neighbouring Ge)", "isotope": "14N", "quadrupole_coupling_size_MHz": 1.68, "highest_NQR_line_MHz": 1.26}}}, "ground_state": {"method": "r²SCAN", "program": "dft", "energy_above_hull_meV_per_atom": 56, "magnetic_order": "none"}, "notes_on_the_results": {"notes": ["By Löwdin's projections, N's p orbital along the axis of Vzz holds 1.29 electrons, and the two across it 1.47 each on average. These counts move charge from anions to cations, so they compare only between sites with like neighbours, and to about 0.03 electron. In our tests an imbalance of under 0.2 electron followed the gradient poorly.", "At Sr and Ge, a coarser mesh of k-points may change the gradient by up to a quarter, or by 0.04 × 10²¹ V/m² where it is small."]}, "run_times": {"this_property": ["r²SCAN single point with electric field gradients (6 atoms, 3,584 k-points): 15 s on 16 vCPUs (Intel Xeon).", "r²SCAN single point with electric field gradients (6 atoms, 1,690 k-points): 14 s on 4 vCPUs (Intel Xeon).", "r²SCAN single point (6 atoms, 810 k-points): 12 s on 4 vCPUs (Intel Xeon).", "Together these used 5.7 vCPU-minutes."]}}